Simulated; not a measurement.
{"formula": "Sr2Mg5Ga3", "space_group": "Cmc2_1", "property": "orbital make-up of the electronic states", "method": {"name": "r²SCAN, with Löwdin's projections of the states", "program": "our DFT code", "known_error": "In our tests on 61 crystals, our DFT code and VASP agreed within 0.05 eV on a centre and 1 point on a share nine times in ten, but another choice of orbitals often changes a share by 10 to 60% of itself, and typically moves a centre by 0.1 eV, or by 0.3 for an early metal's d and 0.7 for a metal's p."}, "notes": ["Our DFT code projects the states on free atoms' orbitals, made orthogonal by Löwdin's method, and our own script averages over energy, so counts and shares are approximate.", "A shell's centre is the mean energy of the middle 80% of its filled states, over all its element's atoms, and its marks are the means around their 10% and 90% points. Its count includes its share of the bonds, so a formally empty shell has one too.", "Energies are from the Fermi level, and states are counted down to −17 eV. A shell may have gaps between its marks, so its centre is a mean and needn't be a level. Weight in a distant band can pull a mark far out, and the centre too.", "Densities of states are of both spins, and are converged to about 5%, except beside narrow peaks and in dips. Those at the Fermi level are averaged over about 0.1 eV, so beside a steep edge they take in its tail.", "The rest of the states lies in shells that aren't named, such as most elements' outer s, or in no orbital, as between the atoms. Most metals' empty p shells aren't projected on, so their neighbours' counts and shares take in part of that weight.", "The empty d shell of Sr is projected on for the shares, and not for the counts.", "The d shell of Sr is wide enough to take in part of the neighbours' states, so its weight at the Fermi level can be too high."], "structure": {"cell": {"a": 4.666, "b": 27.864, "c": 7.552}, "sites": [["Sr", "4a", 0, 0.0201, 0], ["Sr", "4a", 0, 0.3235, 0.0414], ["Mg", "4a", 0, 0.0973, 0.3585], ["Mg", "4a", 0, 0.2072, 0.846], ["Mg", "4a", 0, 0.2095, 0.2331], ["Mg", "4a", 0, 0.3714, 0.5228], ["Mg", "4a", 0, 0.4424, 0.1694], ["Ga", "4a", 0, 0.1111, 0.7361], ["Ga", "4a", 0, 0.2683, 0.5413], ["Ga", "4a", 0, 0.4526, 0.7866]], "relaxed_in": "r²SCAN", "starting_structure": "a calculated one from the Alexandria database"}, "values": {"filled_shells": {"Ga 4s": {"electrons_per_atom": 1.7, "centre_eV": -6.03, "lower_mark_eV": -7.2, "upper_mark_eV": -2.5}, "Ga 4p": {"electrons_per_atom": 3.7, "centre_eV": -1.61, "lower_mark_eV": -3.5, "upper_mark_eV": -0.3}}, "states_at_the_fermi_level_per_eV_per_atom": 0.41, "mean_states_per_eV_per_atom_in_ranges_from_the_fermi_level": {"−1.5 to 0 eV": 0.54, "−0.3 to 0 eV": 0.51, "0 to 0.3 eV": 0.39, "0 to 1.5 eV": 0.28}, "shares_at_the_fermi_level_percent": {"Ga 4p": 56, "Sr 4d": 26, "Ga 4s": 1, "the rest": 17}, "states_at_the_fermi_level_per_eV_per_atom_of_its_element": {"Sr 4d": 0.53, "Ga 4s": 0.02, "Ga 4p": 0.77}}, "ground_state": {"method": "r²SCAN", "program": "our DFT code", "energy_above_hull_meV_per_atom": 42, "magnetic_order": "none"}, "notes_on_the_results": {"notes": ["Within 1.5 eV of the Fermi level the density of states, per eV and atom and averaged over about 0.1 eV, is highest (0.63) at −0.75 eV. It stays above half of that from −1.93 to +0.47 eV, which reaches beyond those 1.5 eV. Within 1.5 eV of the Fermi level it is lowest (0.14) at +1.10 eV."]}, "run_times": {"this_property": ["Our DFT code, r²SCAN single point with density of states, 2 runs (20 atoms, 320 k-points, 1,764-point k-mesh for the density of states): 5.5 to 7.2 min each on 16 vCPUs.", "Of these, the runs added for the analysis of the shells (methods run: r²SCAN) used 87 vCPU-minutes.", "Of these, the runs added for the analysis of the Fermi level (methods run: r²SCAN) used 1.9 vCPU-hours.", "A calculation may also rest on runs that weren't added for it."]}}